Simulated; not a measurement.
{"formula": "Rb2UI4F2", "space_group": "C2/m", "property": "magnetic ordering temperature, exchange couplings and magnons", "method": {"name": "r²SCAN+U (U = 1 eV on uranium) fit to collinear orders' energies, with a classical Monte Carlo", "program": "The DFT code and UppASD 6.0.2", "known_error": "Our tests had too few crystals with such spins to give its error."}, "notes": ["These values belong to the calculated collinear order, which may well not be the real one, and another order would have others.", "The couplings are from the energies of collinear orders, with the relaxed crystal held. 12 runs were made, in cells of up to 36 atoms. The k-meshes have 12 to 18 points.", "The Curie–Weiss temperature is much rougher than an ordering temperature, and can have the wrong sign where couplings compete.", "With the same couplings, quantum spins S would have mean-field and Curie–Weiss temperatures (S + 1)/S times as large as these classical ones.", "With a U the couplings and magnons may still be too strong. Classical spins order too low, which can hide that in the temperature.", "The remaining notes are on the crystal's structure and ground state.", "The ground state's moments on uranium are the spins alone, without the orbital moments that spin–orbit coupling brings. The real moments on uranium, and their order, may be quite different, or they may vanish.", "In our tests on UO₂, CeO₂ and CeF₃, the gap in r²SCAN+U was about 1 to 3 eV too narrow (against the measured gaps in Chen and Kaltsoyannis, J. Phys. Chem. C 126, 11426, 2022; Lukens et al., Chemical Science, 2023; and Itoh et al., Journal of Luminescence, 2009).", "With spin–orbit coupling a gap in r²SCAN+U is usually too narrow, so it needn't be nearer the real one than the gap without.", "r²SCAN+U can choose the wrong magnetic order, or give one to a crystal that really has none."], "caution": "Some of these results are doubtful; see the notes after them.", "values": {"curie_temperature_K": null}, "structure": {"cell": {"a": 12.941, "b": 8.693, "c": 6.319, "beta": 90.11}, "sites": [["Rb", "4i", 0.3536, 0, 0.744], ["U", "2a", 0, 0, 0], ["I", "8j", 0.1178, 0.2565, 0.7574], ["F", "4i", 0.1176, 0, 0.2147]], "relaxed_in": "r²SCAN+U (U = 1 eV on uranium)", "starting_structure": "a calculated one from the Alexandria database"}, "ground_state": {"method": "r²SCAN+U", "program": "dft", "energy_above_hull_meV_per_atom": 52, "magnetic_order": "ferromagnetic", "kind_of_order_is_decided_in_this_method": false}, "notes_on_the_results": {"notes": ["The fit is too poor for any of the figures below to be given as a value. Such a misfit comes from couplings of more than two spins, from orbitals that are filled differently in different orders, or from longer couplings than could be fitted.", "They are fitted to E = −Σ J e·e over pairs of unit vectors, so a positive J favours parallel spins. There are 3 couplings, out to 8.7 Å, which take in those of longer bonds. Of the couplings, 1 is too small to tell from none, and taken as none. The fit misses the energies by 0.01 meV per spin, where those energies span 0.03 meV per spin. The spins are U 2.0 μB, by the orders' net moments. Spin–orbit coupling is left out, and the functional describes the f moments of U badly, so what follows may be far from the truth.", "The chief couplings in meV, each with the first atom's number of such neighbours: U–U 0.00 (4 at 7.79 Å), −0.01 (2 at 8.69 Å).", "All of one atom's couplings add up to: U −0.01 meV.", "Cooled in UppASD, the model ends in a spiral or canted state, 0.01 meV per spin below this order. In that state the U–U pairs at 7.79 Å that are parallel in this order have a mean cosine of +0.15, and the U–U pairs at 8.69 Å that are parallel in this order have a mean cosine of −0.96.", "In a classical Monte Carlo (UppASD) the cooled state orders at 0.01 K, against 0.08 K in mean field. That state isn't the collinear order that was calculated. In one direction its order has next to no stiffness, since its layers or chains are hardly coupled or since couplings cancel, and a lone layer or chain of such spins never quite orders. So the Monte Carlo's figure is only an estimate: the temperature at which the order spreads across the finite sample that was simulated, or across one of its layers. Whether and where the real crystal orders would depend on its anisotropy and on quantum fluctuations, which are left out. The Curie–Weiss temperature is −0.03 K for these classical spins.", "The remaining notes are on the crystal's structure and ground state.", "The magnetic order is undecided, since the lowest states are too close to rank with confidence.", "The gap depends on the order: in r²SCAN+U and on the same k-points, another state, with opposed spins and no net moment, has a gap that is 0.09 eV wider."]}, "run_times": {"this_property": ["r²SCAN+U single point, 6 runs (spin-polarised): from 49 s (18 atoms, 18 k-points) to 2.9 min (36 atoms, 12 k-points) on 16 vCPUs, summing to 7.9 min.", "r²SCAN+U single point, 6 runs (18 atoms, 18 k-points, spin-polarised): 82 s to 2.3 min each on 4 vCPUs (Intel Xeon), summing to 11 min.", "UppASD, classical Heisenberg Monte Carlo temperature scan with the model's ground state (1 spin and 3 couplings per cell, supercells of some thousands of spins): 36 s on 16 vCPUs (AMD EPYC).", "Together these used 3.0 vCPU-hours."]}}